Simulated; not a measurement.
{"step": "BHBr2* → BBr2* + H*", "face": "Mo(111)", "about": "Part of a network of reactions for the thermal atomic layer deposition of Mo on itself. The slab was cut from the crystal at rev-vdW-DF2's lattice (a = 3.149 Å), and is 9.7 Å thick, with its lowest 50% of atoms held. In rev-vdW-DF2 its surface energy is 8% above that of the lowest face that was tried, (110). In rev-vdW-DF2's tests of this slab with Cl, CO and an adatom, a finer k-mesh than the energies' moved an energy of adsorption by up to 0.03 eV (1.5%), a wider cell (where the site was the same) by 0.010 eV (0.6%), and more held layers by 0.06 eV (3.7%), where the percentages are of those energies' mean size.", "method": "Plane-wave PAW DFT in our DFT code. rev-vdW-DF2 made the structures and vibrations, from starts that learned potentials proposed, and r²SCAN+rVV10, optB88-vdW and RPBE are single points on those structures. optB88-vdW is close kin to rev-vdW-DF2, so their agreement shows little, and RPBE has no dispersion, so it binds large fragments too weakly. A star marks what is adsorbed. Each fragment is alone in its cell on a clean face, where a film that grows is crowded and rough. Energies are electronic, with no zero-point energy unless they say so. The slab is Mo84, with its lowest 42 atoms held, in a cell of 1.20 nm² by 25 Å, with a dipole correction. Its k-mesh is 2×2 shifted for structures and 3×3 shifted for energies, which are extrapolated from a Gaussian smearing of 0.2 eV. Each energy had a search for lower electronic states. rev-vdW-DF2's also tested for a magnet, and the other methods have spin only where it found one. Wavenumbers are with the slab held still, so by the reduced mass the stretch of a bond to one of its atoms is too low, by up to about half where that atom is much the lighter. Reactants and products are each at their lowest found, and apart, from runs that aren't among those timed here. Free molecules and solids were relaxed in rev-vdW-DF2 too, in cells and meshes of their own, and each method has one cutoff for them and the slab. Atoms count as bonded within 1.22 times the sum of their covalent radii plus 0.1 Å, and hollows of different stacking aren't told apart.", "search": "The learned potential PET-MAD began 18 scans and 40 guesses with the bonds half made, and refined the lowest, which it also tried at 24 other places. Another learned potential climbed from 32 copies of the lowest tops. DFT tried 2 of the lowest paths, and a lower one may exist. Moves between sites and conformers are taken to be faster than the step. One calculator jumped between all these structures, which is the likely cause of any warning on its trajectory's energy.", "known_errors": ["Against 15 barriers of small molecules on Ru, Rh, Ir and NiAl, derived from measurements (three are those of functionals that match molecular beams, one of them RPBE), the mean absolute error was 0.41 eV (46% of the mean size) in rev-vdW-DF2, 0.50 (55%) in r²SCAN+rVV10, 0.35 (39%) in optB88-vdW and 0.16 (18%) in RPBE. On average rev-vdW-DF2 put the 7 from the gas 0.56 eV (77%) too low, the 5 splittings on the surface 0.29 eV (31%) too low and the 3 recombinations 0.28 eV (22%) too high. In rev-vdW-DF2, 29 differences between them of over 0.2 eV (0.87 on average) were 58% off, and 86% had the right sign. So rev-vdW-DF2 missed our pass mark (0.2 eV and 25%, with differences under 50% off and 85% right in sign). RPBE met it. Trends between faces are barely tested. No measured case had a halogen, a precursor or a large ligand, or was on Mo or a silicide.", "A random 162 steps were searched again on PET-MAD alone, about three times as hard and from another seed. In rev-vdW-DF2 its top was over 0.1 eV lower (about 14% of a typical barrier) in 24, and that much higher in 11. Only 10 of the lower ones were converged saddles that lead to the products, and those were at most 0.5 eV lower.", "As a test of the program alone, VASP made r²SCAN+rVV10 single points on the same structures for 1099 steps of smaller fragments without spin. Its barriers differed from our DFT code's by a mean 0.004 eV (0.6% of their mean size), and by at most 0.03."], "outcome": "On the lowest proposed path DFT couldn't converge this step's saddle, so the barrier is only an estimate, which may be too high or too low. The top is no stationary point: DFT relaxed it with its reacting coordinates held where PET-MAD's path was highest, and with springs on any other bond within the adsorbate that was about to part. ", "reaction_energy_eV": {"rev-vdW-DF2": 0.41, "r²SCAN+rVV10": 0.41, "optB88-vdW": 0.43, "RPBE": 0.37, "range": "0.06 eV, 15% of their mean size (0.02 eV without RPBE)", "signs": "agree"}, "in_rev-vdW-DF2": {"apart": {"BHBr2*": "Br to 1 Mo (×2); B to 2 Mo; H to 1 Mo", "BBr2*": "Br to 1 Mo (×2); B to 2 Mo", "H*": "H to 2 Mo"}, "at_the_top": {"bonds_to_the_slab_Å": {"Br1–Mo(s)": [2.51], "B2–Mo(s)": [2.13, 2.31, 2.73], "H3–Mo(s)": [1.82, 2.11], "Br4–Mo(s)": [2.67]}, "own_bonds_Å": {"Br1–B2": 2.4, "B2–Br4": 2.05}, "bader_charge_e": -1.11, "bader_charges_e": {"Br1": -0.42, "B2": 0.14, "H3": -0.32, "Br4": -0.5}, "work_function_eV": {"clean": 4.27, "with_it": 4.4}, "d_band_centre_of_the_bonded_atoms_when_clean_eV": -0.12, "largest_move_of_a_slab_atom_Å": 0.23, "wavenumbers_cm-1": "417i 57i 28 42 122 143 173 250 401 517 598 1493"}}, "notes": ["Past the top further bonds part, to give B* + 2 Br* + H*, so the path doesn't end at the equation's products, and any backward rate follows only from detailed balance.", "No barrier was sought between the gas and its adsorbed state."], "run_times": ["a search for a fragment's poses with the learned potential PET-MAD (88 atoms): 617 s on 16 vCPUs (AMD EPYC).", "a search for a step's saddles with the learned potential PET-MAD (88 atoms): 1,106 s on 16 vCPUs (AMD EPYC).", "rev-vdW-DF2 search for a saddle and its ends in our DFT code, with the learned potential PET-MAD choosing the steps (88 atoms): 6,736 s on 16 vCPUs (AMD EPYC).", "rev-vdW-DF2 relaxation of a slab in our DFT code (84 atoms): 71 s on 16 vCPUs (Intel Xeon).", "rev-vdW-DF2 single point on a slab in our DFT code, with a search for lower electronic states, 3 runs (84 to 88 atoms): 55 to 929 s each on 16 vCPUs (AMD EPYC, Intel Xeon).", "r²SCAN+rVV10 single point on a slab in our DFT code, with a search for lower electronic states, 2 runs (84 to 88 atoms): 183 to 728 s each on 16 vCPUs (AMD EPYC, Intel Xeon).", "optB88-vdW single point on a slab in our DFT code, with a search for lower electronic states, 2 runs (84 to 88 atoms): 81 to 215 s each on 16 vCPUs (Intel Xeon).", "RPBE single point on a slab in our DFT code, with a search for lower electronic states, 2 runs (84 to 88 atoms): 76 to 168 s each on 16 vCPUs (Intel Xeon).", "searches for saddles and their ends with a learned potential, and not DFT (88 atoms): 45 s on one shared H100.", "rev-vdW-DF2 force constants of an adsorbate by finite differences in our DFT code (88 atoms): 486 s on 16 vCPUs (AMD EPYC)."]}